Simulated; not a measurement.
{"formula": "Hg2Cd3SeS4", "space_group": "I-4m2", "property": "band gap", "method": {"name": "HSE06, without phonons or spin–orbit coupling, but for the values that name the coupling", "program": "dft", "known_error": "In our tests on 150 semiconductors to which it gave 1 to 4 eV, HSE06 missed the measured gap by 0.3 eV on average, and was up to about 1 eV too narrow in ionic ones."}, "notes": ["The change that spin–orbit coupling makes to the gap is from HSE06 made self-consistent with it.", "In our tests on 16 gaps under 4 eV, HSE06 with the coupling was 0.2 eV narrower than measured on average, and it can be 1 eV narrower in an ionic crystal."], "values": {"band_gap_eV": 1.04, "gap_type": "direct", "valence_top_at": "Γ", "conduction_bottom_at": "Γ", "least_direct_gap_eV": 1.04, "band_gap_with_spin_orbit_eV": 0.98, "least_direct_gap_with_spin_orbit_eV": 0.98}, "structure": {"cell": {"a": 4.187, "c": 29.554}, "sites": [["Hg", "4e", 0, 0, 0.1953], ["Cd", "2a", 0, 0, 0], ["Cd", "4e", 0, 0, 0.4029], ["Se", "2c", 0, 0.5, 0.25], ["S", "4f", 0, 0.5, 0.0485], ["S", "4f", 0, 0.5, 0.6455]], "relaxed_in": "r²SCAN+rVV10", "starting_structure": "a calculated one, made by putting other elements into a structure from the Materials Project or the Crystallography Open Database and relaxing it with the learned potential PET-OMat"}, "ground_state": {"method": "r²SCAN+rVV10", "program": "dft", "energy_above_hull_meV_per_atom": 20, "band_gap_eV": 0.49, "band_gap_with_spin_orbit_eV": 0.45, "magnetic_order": "none"}, "run_times": {"this_property": ["HSE06 single point with band energies (10 atoms, 81 k-points, bands at 1 k-point): 1.9 min on 16 vCPUs (Intel Xeon).", "HSE06 single point (10 atoms, 25 k-points): 15 s on 16 vCPUs (AMD EPYC).", "HSE06+SOC single point (10 atoms, 25 k-points): 73 s on 16 vCPUs (AMD EPYC).", "Together these used 54 vCPU-minutes."]}}